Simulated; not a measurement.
{"material": "amorphous Fe₆₁B₂₉Ti₁₀", "nominal_atomic_percent": {"B": 29.0, "Fe": 61.0, "Ti": 10.0}, "how_its_cells_were_made": "The learned potential PET-OMat-S 1.0 cooled 4 melts of about 100 atoms (starting temperature 2400 to 2700 K) at 67 to 74 K/ps, with its pressure corrected to DFT's, to 45% of their starting temperature, and then to 300 K in a few ps. VASP, in r²SCAN at one k-point, with collinear spin from a ferromagnetic start, then relaxed each glass's atoms and volume at 0 K. So fast a quench leaves more disorder than a real glass has, and the composition may really crystallise or unmix.", "cell": "Number 4 of 4. One cell's values scatter about the glass's.", "atoms_in_the_cell": {"B": 30, "Fe": 62, "Ti": 10}, "structure": {"method": "A learned potential's quench, relaxed in r²SCAN by VASP.", "cubic_cell_side_angstrom": 10.181, "positions_angstrom": {"B": [[0.01, 8.74, 9.05], [1.11, 3.53, 2.61], [9.05, 3.82, 0.04], [9.26, 5.17, 7.07], [0.47, 0.6, 2.41], [5.97, 1.34, 0.04], [0.21, 8.4, 5.32], [3.3, 5.97, 8.24], [6.7, 1.02, 8.6], [4.86, 9.19, 7.23], [9.07, 2.51, 5.94], [3.48, 9.68, 2.3], [10.0, 7.17, 8.22], [4.45, 2.03, 5.07], [1.64, 2.01, 5.28], [6.93, 9.94, 3.6], [2.8, 9.55, 3.86], [6.55, 8.28, 3.67], [4.22, 3.82, 5.18], [1.29, 8.9, 0.02], [10.09, 6.58, 2.05], [3.93, 4.91, 1.74], [5.84, 7.08, 2.78], [1.49, 5.72, 4.55], [6.26, 8.41, 9.41], [3.31, 2.48, 9.97], [5.45, 3.06, 6.32], [2.31, 7.55, 0.46], [3.37, 9.23, 8.15], [8.43, 1.17, 1.28]], "Fe": [[3.25, 9.32, 0.21], [7.03, 4.59, 7.3], [5.13, 10.03, 9.11], [7.41, 9.97, 10.16], [2.52, 5.64, 0.04], [4.18, 1.18, 1.12], [3.99, 7.04, 1.65], [1.38, 10.13, 8.52], [1.8, 0.87, 0.72], [4.75, 5.18, 9.83], [7.81, 2.26, 9.88], [4.33, 7.59, 9.26], [6.59, 1.27, 2.06], [6.27, 6.64, 8.23], [4.73, 4.97, 6.93], [3.89, 7.47, 6.68], [8.96, 0.56, 8.45], [1.93, 7.64, 8.36], [8.26, 6.99, 6.92], [7.0, 4.46, 9.89], [1.91, 5.92, 2.46], [8.33, 8.46, 4.84], [8.77, 5.63, 9.01], [10.13, 7.08, 3.93], [6.21, 4.41, 4.77], [2.16, 7.77, 4.87], [0.96, 5.26, 8.36], [8.51, 4.37, 5.28], [4.36, 8.25, 3.84], [8.82, 0.53, 3.13], [9.19, 3.39, 8.0], [5.34, 3.19, 0.9], [2.62, 3.49, 1.31], [5.88, 9.35, 5.39], [0.66, 3.86, 6.15], [4.64, 3.12, 3.17], [2.99, 3.91, 8.53], [8.31, 7.93, 9.41], [4.79, 0.54, 3.66], [0.3, 7.07, 0.16], [9.78, 9.98, 0.53], [9.79, 8.96, 7.07], [0.34, 6.51, 6.18], [2.24, 3.8, 4.24], [0.39, 4.73, 0.93], [7.08, 9.23, 7.51], [3.27, 1.23, 8.44], [0.79, 10.14, 4.57], [10.13, 2.37, 1.46], [7.74, 6.19, 3.51], [5.26, 2.76, 8.55], [8.51, 0.43, 5.71], [7.41, 2.19, 7.1], [3.13, 2.7, 6.54], [6.45, 6.85, 0.62], [8.44, 5.74, 1.2], [2.54, 5.47, 6.35], [5.93, 5.14, 2.19], [0.45, 1.37, 6.79], [9.99, 4.79, 3.48], [5.38, 1.0, 6.76], [10.07, 2.33, 4.13]], "Ti": [[3.04, 0.06, 5.98], [2.4, 1.51, 3.15], [8.36, 8.34, 2.1], [5.6, 9.15, 1.54], [7.91, 3.45, 2.29], [1.36, 8.71, 2.3], [6.86, 1.95, 4.58], [3.94, 5.81, 4.08], [6.22, 6.79, 5.52], [0.91, 2.56, 9.21]]}}, "density": {"method": "The volume that VASP's r²SCAN gave after the learned potential's quench.", "known_error": "Against 31 measured amorphous metals it was 3% high on average, and its root-mean-square error in a change was 9%.", "g_per_cm3": 6.71}}